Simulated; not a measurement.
{"formula": "Li3Sr2NbN4", "space_group": "Pnnm", "property": "electronic permittivity and Born charges", "method": {"name": "HSE06 perturbation theory, with the ions held, on the structure from r²SCAN", "program": "dft", "known_error": "In our tests of HSE06 on 19 crystals without moments, the electronic permittivity was typically 2% from the measured one, and at worst 35% too low."}, "notes": ["The indices and the reflectance, at normal incidence, hold well below the gap and above the vibrations, and the polarisability is by Clausius and Mossotti's relation. A single permittivity is a mean over directions, and the single index and the reflectance follow from the mean electronic permittivity. The principal indices are listed lowest first, and the birefringence is their spread.", "Tensors have x along a and y in the plane of a and b, and a Born tensor is that of the atom at its site's listed position, with a row for each direction of the field. An element's sites are numbered in the structure's order.", "The structure's stability wasn't tested in HSE06.", "The remaining notes are on the crystal's structure and ground state.", "The gap in r²SCAN is typically 20 to 30% too narrow, by our tests."], "values": {"electronic_permittivity": 5.0, "refractive_index": 2.24, "principal_refractive_indices": [2.202, 2.246, 2.261], "birefringence": 0.059, "reflectance_below_the_gap": 0.146, "electronic_polarisability_Å3_per_formula_unit": 18.5, "electronic_permittivity_tensor": [[5.11, 0, 0], [0, 4.85, 0], [0, 0, 5.04]], "born_charges_e": [{"site": "Li1", "mean": 1.03, "tensor": [[0.71, -0.05, 0], [-0.08, 1.16, 0], [0, 0, 1.22]]}, {"site": "Li2", "mean": 0.91, "tensor": [[1.0, 0.02, -0.32], [0.16, 0.89, 0.15], [-0.15, 0.21, 0.85]]}, {"site": "Sr1", "mean": 2.28, "tensor": [[2.24, 0.03, 0], [0.4, 2.42, 0], [0, 0, 2.19]]}, {"site": "Sr2", "mean": 2.64, "tensor": [[2.87, -0.07, 0], [0.05, 2.41, 0], [0, 0, 2.65]]}, {"site": "Nb", "mean": 3.03, "tensor": [[3.51, 0.24, 0], [0.32, 2.61, 0], [0, 0, 2.97]]}, {"site": "N1", "mean": -2.71, "tensor": [[-3.96, 0.68, 0], [0.29, -2.16, 0], [0, 0, -2.01]]}, {"site": "N2", "mean": -2.88, "tensor": [[-3.43, -1.29, 0], [-1.06, -3.21, 0], [0, 0, -1.99]]}, {"site": "N3", "mean": -2.61, "tensor": [[-1.97, -0.06, -0.02], [-0.08, -2.5, -0.82], [-0.01, -0.96, -3.36]]}]}, "structure": {"cell": {"a": 8.688, "b": 8.96, "c": 6.982}, "sites": [["Li", "4g", 0.2036, 0.4208, 0], ["Li", "8h", 0.0198, 0.3658, 0.2397], ["Sr", "4e", 0, 0, 0.2602], ["Sr", "4g", 0.2403, 0.7518, 0], ["Nb", "4g", 0.2864, 0.1368, 0], ["N", "4g", 0.0743, 0.2211, 0], ["N", "4g", 0.4538, 0.2822, 0], ["N", "8h", 0.1975, 0.5189, 0.2649]], "relaxed_in": "r²SCAN", "starting_structure": "a calculated one from the Materials Project"}, "ground_state": {"method": "r²SCAN", "program": "dft", "energy_above_hull_meV_per_atom": 0, "magnetic_order": "none"}, "run_times": {"this_property": ["HSE06 single point (40 atoms, 12 k-points): 36 s on 16 vCPUs (Intel Xeon).", "HSE06 DFPT permittivity and Born charges with their ground state (40 atoms, 12 k-points, further k-points of its own for the field's response): 1.7 min on 32 vCPUs (Intel Xeon).", "Together these used 64 vCPU-minutes."]}}